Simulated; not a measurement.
{"formula": "PuHCl5", "space_group": "C2/c", "property": "effective masses", "method": {"name": "r²SCAN+rVV10 without spin–orbit coupling or phonons, as the bare bands' conductivity masses, averaged over each edge's carriers at 300 K", "program": "The DFT code and BoltzTraP2 26.3.1"}, "notes": ["A carrier's mass is the harmonic mean over directions.", "The distance to the next band is the least at one k-point, among the states within 0.1 eV of the edge.", "A density-of-states mass is that of one band with both spins which would hold as many carriers.", "The moments are held in their order, which a real crystal may have lost at 300 K. Another order, even of nearly the same energy, can halve or double a heavy mass.", "In reality an actinide's 5f bands are much changed by spin–orbit coupling and by correlation, which are left out, so the figures for any edge that is made of them are only a rough guide.", "Coordinates of k are in the reciprocal axes of the conventional cell.", "The remaining notes are on the crystal's structure and ground state.", "A partly filled 5f shell has several states in r²SCAN, and a calculation can end in one that is up to 0.1 eV per atom above the lowest, with another gap and another ranking of the magnetic orders.", "r²SCAN puts the filled 5f levels of plutonium too high and the empty ones too low, so the real gap may be much wider than r²SCAN's, as it was by 1.5 to 2 eV in our tests of three dioxides.", "r²SCAN+rVV10 can choose the wrong magnetic order, or give one to a crystal that really has none."], "caution": "Some of these results are doubtful; see the notes after them.", "structure": {"cell": {"a": 12.524, "b": 6.59, "c": 9.803, "beta": 117.77}, "sites": [["Pu", "4a", 0, 0, 0], ["H", "4e", 0, 0.3355, 0.25], ["Cl", "4e", 0, 0.8326, 0.25], ["Cl", "8f", 0.0873, 0.3311, 0.4266], ["Cl", "8f", 0.2069, 0.1359, 0.1594]], "relaxed_in": "r²SCAN+rVV10", "starting_structure": "a calculated one from the Alexandria database"}, "values": {"electron_mass_mₑ": 6.6, "electron_masses_by_direction_mₑ": {"at 18° from [101]": 4.2, "at 3° from [10−1]": 7.2, "along b": 14}, "electron_density_of_states_mass_mₑ": 3.5, "effective_density_of_conduction_states_at_300_K_per_cm3": 1.6e+20, "conduction_bottom_at": "zone-boundary point k = (1, 0, 0)", "distance_to_the_next_conduction_band_of_its_spin_eV": 0.0, "distance_to_the_conduction_bottom_of_the_other_spin_eV": 1.28, "hole_mass_mₑ": 7.9, "hole_masses_by_direction_mₑ": {"at 2° from the normal to the bc plane": 4.3, "at 2° from c": 12, "along b": 16}, "hole_density_of_states_mass_mₑ": 4.0, "effective_density_of_valence_states_at_300_K_per_cm3": 2e+20, "valence_top_at": "Γ", "distance_to_the_next_valence_band_of_its_spin_eV": 0.0, "distance_to_the_valence_top_of_the_other_spin_eV": 0.76}, "ground_state": {"method": "r²SCAN+rVV10", "program": "dft", "energy_above_hull_meV_per_atom": 81, "magnetic_order": "ferromagnetic", "kind_of_order_is_decided_in_this_method": false}, "notes_on_the_results": {"notes": ["The gap of these bands, 1.13 eV, is well under HSE06's, 2.38, so their edges may be other states than the real ones, or have other shapes.", "The remaining notes are on the crystal's structure and ground state.", "The ground state's moments on plutonium are the spins alone, without the orbital moments that spin–orbit coupling brings. The real moments on plutonium, and their order, may be quite different, or they may vanish.", "The magnetic order is undecided, since the lowest states are too close to rank with confidence.", "The gap depends on the order: in r²SCAN+rVV10 and on the same k-points, another state, with opposed spins and no net moment, has a gap that is 0.10 eV wider."], "on_the_method": {"known_error": "We have no test on magnets or on bands as narrow as its electrons' and holes', whose masses depend strongly on the functional, and whose real carriers often hop as small polarons."}}, "run_times": {"this_property": ["r²SCAN+rVV10 single point with band energies, 5 runs (14 atoms, 144 k-points, spin-polarised): from 81 s (bands at 57 k-points) to 2.4 min (bands at 320 k-points) on 16 vCPUs (Intel Xeon), summing to 9.8 min.", "BoltzTraP2, band interpolation and Boltzmann transport (14 atoms, 11 bands, 296 irreducible k-points): 7 s on 4 vCPUs (AMD EPYC).", "Together these used 2.6 vCPU-hours."]}}